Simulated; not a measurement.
{"formula": "Sc5In3", "space_group": "P6_3/mcm", "property": "relaxed structure and formation energy", "method": {"name": "r²SCAN", "program": "dft", "known_error": "On alloys and other crystals with few anions or none in our tests, it missed measured formation enthalpies by 0.05 eV per atom and volumes by 1.5% on average. Its competing phases and elements may have used any of our builds. Put on one zero, their energies agreed within 0.13 meV per atom in nine of ten, but about one magnetic run in fifty ended in another state."}, "notes": ["A learned potential took the relaxation's first steps, and DFT finished it. No distortion of lower symmetry was looked for, except any that an order of spins or orbitals brings, so the crystal may be unstable against one.", "The hull is built from a list of measured and predicted phases of these elements, in the same method. Most of those were relaxed by a learned potential and then loosely by DFT, which in a few left the potential's cell as it was.", "In our tests the cohesive energies of 22 transition metals missed by 0.4 eV per atom on average, and a compound carries its elements' errors in proportion.", "The states at the Fermi level are averaged over about 0.1 eV.", "A label such as Sc1 counts that element's sites, in the structure's order.", "The formation energy is relative to hcp Sc (ferromagnetic in r²SCAN, unlike the real metal; the moments lower that metal by about 40 meV per Sc atom) and tetragonal In.", "Our list of phases has no other structure of this formula, so none was compared."], "structure": {"cell": {"a": 8.52, "c": 6.08}, "sites": [["Sc", "4d", "1/3", "2/3", 0], ["Sc", "6g", 0.236, 0, 0.25], ["In", "6g", 0.6002, 0, 0.25]], "relaxed_in": "r²SCAN", "before_relaxation": {"source": "a calculated one from the Alexandria database", "space_group": "P6_3/mcm", "cell": {"a": 8.552, "c": 6.048}, "sites": [["Sc", "4d", "1/3", "2/3", 0], ["Sc", "6g", 0.233, 0, 0.25], ["In", "6g", 0.5994, 0, 0.25]]}}, "values": {"formation_energy_eV_per_atom": -0.456, "energy_above_hull_meV_per_atom": 41, "cohesive_energy_eV_per_atom": 3.87, "band_gap_eV": 0.0, "states_at_fermi_level_per_eV_per_atom": 1.12, "unenhanced_sommerfeld_coefficient_mJ_per_K2_per_mol_of_atoms": 2.64, "density_g_per_cm3": 4.95, "volume_Å3_per_atom": 23.89, "magnetic_order": "none", "dimensions_of_bonding": 3, "is_polar": false, "nearest_neighbours_Å": {"Sc–In": 2.97}, "neighbours": {"Sc1": "6 In at 3.01 Å and 8 Sc (2 at 3.04 and 6 at 3.66 Å)", "Sc2": "5 In (2 at 2.97, 1 at 3.10 and 2 at 3.35 Å) and 10 Sc (2 at 3.48, 4 at 3.64 and 4 at 3.66 Å)", "In": "9 Sc at 2.97 to 3.35 Å and 2 In at 3.49 Å"}, "lowest_mixture_of_other_formulas": [{"formula": "Sc2In", "space_group": "P6_3/mmc", "share_of_atoms": 0.75, "formation_energy_eV_per_atom": -0.477, "structure_is_from": "the Materials Project"}, {"formula": "ScIn", "space_group": "P4/mmm", "share_of_atoms": 0.25, "formation_energy_eV_per_atom": -0.556, "structure_is_from": "the Materials Project"}], "energy_above_that_mixture_meV_per_atom": 41}, "notes_on_the_results": {"notes": ["The relaxed crystal is itself among the listed phases, one built by analogy with a form of Lu₅In₃.", "No lower state came from starting with parallel or opposed spins."]}, "run_times": {"relaxation_and_ground_state": ["The learned potential PET-MAD, first guess at the structure, which DFT may not use (16 atoms): 13 s on 4 vCPUs (AMD EPYC).", "r²SCAN single point, 10 runs (16 atoms): from 11 s (96 k-points, light settings) to 2.2 min (96 k-points, spin-polarised, light settings) on 4 vCPUs (Intel Xeon), summing to 9.8 min.", "r²SCAN single point, 7 runs (spin-polarised, light settings): from 16 s to 94 s (both of those: 16 atoms, 96 k-points) on 16 vCPUs (AMD EPYC), summing to 4.3 min.", "r²SCAN relaxation (16 atoms, 150 k-points, 5 steps): 11 s on 16 vCPUs (AMD EPYC).", "r²SCAN single point with band energies (16 atoms, 175 k-points, bands at 78 k-points): 20 s on 16 vCPUs (Intel Xeon).", "Together these used 2.0 vCPU-hours."]}}